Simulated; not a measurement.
{"formula": "Rh4ZnGe2", "space_group": "P4/mmm", "property": "relaxed structure and formation energy", "method": {"name": "r²SCAN", "program": "dft", "known_error": "On alloys and other crystals with few anions or none in our tests, it missed measured formation enthalpies by 0.05 eV per atom and volumes by 1.5% on average. Its competing phases and elements may have used any of our builds. Put on one zero, their energies agreed within 0.13 meV per atom in nine of ten, but about one magnetic run in fifty ended in another state."}, "notes": ["A learned potential took the relaxation's first steps, and DFT finished it. No distortion of lower symmetry was looked for, except any that an order of spins or orbitals brings, so the crystal may be unstable against one.", "The hull is built from a list of measured and predicted phases of these elements, in the same method. Most of those were relaxed by a learned potential and then loosely by DFT, which in a few left the potential's cell as it was.", "In our tests the cohesive energies of 22 transition metals missed by 0.4 eV per atom on average, and a compound carries its elements' errors in proportion.", "The states at the Fermi level are averaged over about 0.1 eV.", "A label such as Ge1 counts that element's sites, in the structure's order.", "The formation energy is relative to fcc Rh, hcp Zn and diamond Ge.", "Our list of phases has no other structure of this formula, so none was compared."], "values": {"formation_energy_eV_per_atom": -0.52, "energy_above_hull_meV_per_atom": 11, "cohesive_energy_eV_per_atom": 4.95, "band_gap_eV": 0.0, "states_at_fermi_level_per_eV_per_atom": 0.32, "unenhanced_sommerfeld_coefficient_mJ_per_K2_per_mol_of_atoms": 0.76, "density_g_per_cm3": 10.32, "volume_Å3_per_atom": 14.3, "magnetic_order": "none", "dimensions_of_bonding": 3, "is_polar": false, "nearest_neighbours_Å": {"Rh–Ge": 2.52, "Rh–Zn": 2.55}, "neighbours": {"Rh": "4 Ge (2 at 2.52 and 2 at 2.55 Å), 2 Zn at 2.55 Å and 6 Rh (1 at 2.86, 4 at 2.93 and 1 at 2.97 Å)", "Zn": "8 Rh at 2.55 Å and 6 Ge (2 at 2.92 and 4 at 2.93 Å)", "Ge1": "8 Rh at 2.52 Å and 2 Zn at 2.92 Å", "Ge2": "8 Rh at 2.55 Å and 4 Zn at 2.93 Å [distorted cuboctahedron]"}, "lowest_mixture_of_other_formulas": [{"formula": "Rh3Zn2Ge", "space_group": "P-3m1", "share_of_atoms": 0.429, "formation_energy_eV_per_atom": -0.575, "structure_is_by_analogy": true}, {"formula": "Rh3Ge2", "space_group": "P-3m1", "share_of_atoms": 0.357, "formation_energy_eV_per_atom": -0.516, "structure_is_by_analogy": true}, {"formula": "Rh2Ge", "space_group": "Pnma", "share_of_atoms": 0.214, "formation_energy_eV_per_atom": -0.468, "structure_is_from": "the Materials Project"}], "energy_above_that_mixture_meV_per_atom": 11}, "structure": {"cell": {"a": 4.142, "c": 5.834}, "sites": [["Rh", "4i", 0, 0.5, 0.2549], ["Zn", "1a", 0, 0, 0], ["Ge", "1b", 0, 0, 0.5], ["Ge", "1c", 0.5, 0.5, 0]], "relaxed_in": "r²SCAN", "before_relaxation": {"source": "a guess, made by putting other elements into another crystal's structure, and relaxing or resizing it with learned potentials", "space_group": "P4/mmm", "cell": {"a": 4.132, "c": 5.837}, "sites": [["Rh", "4i", 0, 0.5, 0.256], ["Zn", "1a", 0, 0, 0], ["Ge", "1b", 0, 0, 0.5], ["Ge", "1c", 0.5, 0.5, 0]]}}, "notes_on_the_results": {"notes": ["The relaxed crystal is itself among the listed phases, one built by analogy with a form of Rh₄ZnSi₂.", "No lower state came from starting with parallel spins."]}, "run_times": {"relaxation_and_ground_state": ["The learned potential PET-MAD, first guess at the structure, which DFT may not use (7 atoms): 11 s on 4 vCPUs (Intel Xeon).", "r²SCAN single point, 5 runs (7 atoms): from 7 s (288 k-points, light settings) to 11 s (864 k-points) on 4 vCPUs (AMD EPYC), summing to 45 s.", "r²SCAN relaxation (7 atoms, 392 k-points, 7 steps): 12 s on 4 vCPUs (AMD EPYC).", "r²SCAN relaxation (7 atoms, 864 k-points, 5 steps): 10 s on 16 vCPUs (AMD EPYC).", "r²SCAN single point with band energies (7 atoms, 490 k-points, bands at 207 k-points): 15 s on 4 vCPUs (AMD EPYC).", "Together these used 8.2 vCPU-minutes."]}}